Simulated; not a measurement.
{"formula": "MoSe2", "space_group": "R3m", "property": "point defect", "of": {"defect": "Ta on Mo's site"}, "method": {"name": "r²SCAN+rVV10 supercell at one k-point, searched from several starting structures in PBEsol, corrected for its size, and set against HSE06's band edges", "program": "VASP 6.6.1, with our DFT code for the band edges and the permittivity, and pydefect 0.10.1 for the correction", "known_error": "Twenty-four acceptors' levels were 0.26 eV from measured ones on average, and mostly too deep; formation energies were 0.5 eV off for Schottky and Frenkel pairs, nearly all in halides, and a like calculation of neutral oxygen vacancies was 0.8 eV off."}, "notes": ["Charges from +1 to −1 were calculated, in a supercell of 48 atoms whose images lie 10.1 Å apart. There, at one mean-value k-point, away from Γ, VASP relaxed eight defect structures with PBEsol, and then, with r²SCAN+rVV10, the best at each charge that the defect held. A relaxation stops, often at its first step in the second functional, once it is predicted to gain under 4 meV more in the first or 8 meV in the second, and that gain is counted. One that runs out of steps may have up to 50 meV left. The size correction (after Kumagai and Oba) uses a static permittivity of 6.9 to 16.4 by axis.", "Where Ta has a partly filled d or f shell, its levels are less sure, since r²SCAN misplaces such a shell.", "Only the nearest neighbours are listed, so longer bonds may be left out."], "caution": "Some of these results are doubtful; see the notes after them.", "structure": {"cell": {"a": 3.308, "c": 19.602}, "sites": [["Mo", "3a", 0, 0, 0], ["Se", "3a", 0, 0, 0.2489], ["Se", "3a", 0, 0, 0.4178]], "relaxed_in": "r²SCAN+rVV10", "starting_structure": "a calculated one from the Open Quantum Materials Database"}, "values": {"host_band_gap_eV": 1.41, "stable_charges": [0, -1], "transition_levels": [{"charges": "0/-1", "above_valence_band_eV": 0.08, "below_conduction_band_eV": 1.33, "kind": "shallow acceptor"}], "formation_energy_with_fermi_level_at_valence_band_top_eV": {"0": 0.2, "-1": 0.28}, "formation_energy_with_fermi_level_in_mid_gap_eV": -0.42, "growth_for_these_energies": {"favours_the_defect": "most", "chemical_potentials_from_elements_at_0_K_eV": {"Ta": -2.44, "Mo": -1.86}, "in_equilibrium_with": ["solid TaMoSe₄ from our own calculations"]}}, "ground_state": {"method": "r²SCAN+rVV10", "program": "our DFT code", "energy_above_hull_meV_per_atom": 0, "magnetic_order": "none"}, "notes_on_the_results": {"notes": ["Aligned by the mean electrostatic potential, HSE06's valence-band top lies 0.22 eV below r²SCAN+rVV10's, and its conduction-band bottom 0.20 eV above r²SCAN+rVV10's, whose gap is 0.99 eV with the supercell's settings. Unless it is said below, a deep level stays put while those edges move, so its depth changes by that edge's shift.", "The level (0/−1) is shallow: no deeper state of its hole was found by a search that began in PBEsol, and a hydrogen-like model with a calculated band mass of 0.91 free-electron masses binds it by roughly 0.082 eV.", "At a charge of −1, it has 6 Se at 2.57 Å, where Mo had 6 Se at 2.53 Å.", "With the Fermi level at the valence-band top, the formation energy is 0.87 eV at a charge of +1. By these runs that charge is never stable, and in a larger cell the defect may not keep it.", "With the Fermi level less than 1.13 eV below the conduction-band bottom its energy is below zero, so it would form until it had pushed the Fermi level back.", "The remaining notes are on the crystal's structure and ground state.", "At its size, the gap in r²SCAN+rVV10 is typically 20 to 40% too narrow, by our tests, and can be under half the real one."]}, "run_times": {"this_property": ["Our DFT code, r²SCAN single point, 2 runs (3 atoms): 2 s (196 k-points) and 3 s (722 k-points) on 4 vCPUs (AMD EPYC).", "Our DFT code, r²SCAN single point with band energies, 4 runs (3 atoms): from 3 s (196 k-points, bands at 19 k-points) to 4 s (432 k-points, bands at 4 k-points) on 4 vCPUs (AMD EPYC), summing to 14 s.", "Our DFT code, HSE06 single point with band energies (3 atoms, 256 k-points, bands at 4 k-points): 20 s on 16 vCPUs (AMD EPYC).", "Our DFT code, r²SCAN DFPT Γ-point phonons, permittivity and Born charges with their ground state (3 atoms, 256 k-points, 256-point k-mesh for the density and further k-points of its own for the field's response): 13 s on 4 vCPUs (AMD EPYC).", "pydefect, finite-size charge corrections, 8 runs: 2 to 4 s each on 4 vCPUs (AMD EPYC), summing to 24 s.", "Its runs, timed or not, include those on the perfect crystal, and any on an element, but not those behind its hull of competing phases."]}}